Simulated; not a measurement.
{"property": "capture of carriers at a defect's level", "host": "zinc-blende BAs", "formula": "BAs", "space_group": "F-43m", "defect": "Ti on a site of B", "symbol": "Ti_B", "level": "(+1/0)", "method": "Every value is calculated by DFT, and not measured, in our plane-wave PAW DFT code. Each is under its method's name: the screened hybrid HSE06; DD-r²SCAN, which is r²SCAN with a share of 1/ε∞ = 0.107 of unscreened exact exchange; the middle-range hybrid HISS; or plain r²SCAN, whose gap is too narrow. The cell has 216 sites, on r²SCAN's lattice, with a shifted 2×2×2 k-mesh and smooth cutoffs centred on 330 eV (HSE06 and HISS) and 360 eV (DD-r²SCAN and r²SCAN). The defect's runs and the band edges take large frozen cores for As. Each charge's start came from a search of many sites, shapes and spins in r²SCAN and HSE06. HSE06 relaxed those starts. To find two states that a downhill path joins, one charge's structure is then given the other charge and relaxed. Each method relaxed both states at those spins, and followed each along the line through the minima, with closed shells kept unpolarised. Lower electronic states were searched for at both minima's structures, and not at the other points. The points take a looser SCF tolerance than the default, which moved a test's energy by under 0.2 meV. Where the carrier leaves its orbital on the defect, the difference of the two curves is extended as a straight line. Levels have Kumagai and Oba's correction (Phys. Rev. B 89, 195205), and count from that method's own band edges. The ions beyond the cell are added, as a second vibration that a point charge displaces, to the relaxation energies, Huang–Rhys factors, light, barriers and cross-sections. Cross-sections follow Alkauskas, Yan and Van de Walle (Phys. Rev. B 90, 075202), on each method's anharmonic curves. All take HSE06's electron–phonon coupling with the bands within 26 meV of the edge, uncorrected for the cell's charge, and a point charge's Sommerfeld factor at HSE06's harmonic mean mass. That analysis is by our own code. There is no spin–orbit coupling, dispersion term, vibrational entropy or narrowing of the gap by vibrations.", "lab_check": {"result": "This kind missed most of the marks that were set before it was compared with measurements. Only its levels passed. The figures are HSE06's, mostly for Si, Ge and GaN, and no gate oxide or silicon nitride was checked.", "levels": "Passed in HSE06 and DD-r²SCAN, and missed in the other two. 55 of 57 were found, and missed by 0.13 eV on average (10% of the gap), and by up to 0.67. DD-r²SCAN's missed by 0.13, HISS's by 0.18 and r²SCAN's by 0.28. Differences within a host missed by 0.14 eV, which is 90% of their mean size, though those over 0.2 eV had the right sign in 93% of pairs. The only three in oxides (Ga₂O₃ and ZnO) were all about 0.4 eV too shallow (34 to 71% of their depth). HSE06's gaps of GaN and AlN are 8% too narrow, and the other hybrids' 5 to 16% too wide. Oxides' gaps may be further off.", "relaxation_energies": "Missed. 20 were too large by 0.17 eV on average (53% of the measured mean), as an offset and not a factor, and the other hybrids' were larger still. In GaN about 0.07 eV of that comes from how the measured ones are defined. Changes within a host were good to 28%, and those over 0.1 eV had the right sign in 96% of pairs. Ten phonon energies were 37% too low, largely as they leave out the ions beyond the cell.", "light": "Missed. All 16 energies were too low, by 0.45 eV on average (17%; DD-r²SCAN's missed by 12% and HISS's by 11%) and by up to 1.3 in ZnO, though changes over 0.2 eV within a host all had the right sign. Ten widths in GaN were within 11% on average, but their order was unreliable.", "cross_sections": "Missed badly. 30 of 44 got a value. The 16 that release under three times their relaxation energy were off by a median factor of 10, and by up to 10⁵. The other 14 were off by a median factor of about 6,000, and by up to 10¹⁰ or more, nearly all too low, as were all 7 at attractive centres.", "barriers": "Missed. The cross-sections' own had a value for only 11, which missed by 0.02 eV on average, or as much as their size. Of the 16 classical barriers on the curves, 8 were under 0.1 eV, and the rest were 0.12 to 2.3 eV. So a high barrier or a small cross-section here doesn't show that the real capture is slow."}, "known_error": "A random sample, of 69 levels of 25 defects, was repeated in HSE06 in a cell about twice as large, at one k-point. In gaps over 2 eV the levels moved by 0.3% of the gap on average, the relaxation energies by 1.5% of their mean and the barriers by 5% of theirs. In narrower gaps those were 1.3%, 7% and 27%, the last mostly in a few cases. Cross-sections typically moved under twofold, but at worst by over 10⁵ (in Ge). By the later, fuller set of those repeats, about one in nine distances between the minima, and one in seven Huang–Rhys factors, moved by 10% or more. Searching 26 crossings in all coordinates changed their barriers by about 20% of their mean, and lowered 5 by over 0.1 eV. In a small cell, VASP's HSE06 repeated 172 sums of the two relaxation energies to 0.3% of their mean in the wider gaps, and to 0.5% in the narrower. In one more it ended in another electronic state, and was 55% higher. A barrier that rests on an extended curve is rough. Searching 47 defects again, with three times the random moves, found a state that was over 0.1 eV lower at 5 of their 154 stable charges (3%), all in oxides.", "definitions": "Q is the mass-weighted distance along the straight line from the higher charge's minimum (x = 0) to the lower's (x = 1). A charge's relaxation energy is its energy at the other's structure above its own minimum. Its phonon energy is from the cell's curvature along Q about that minimum, and its Huang–Rhys factor counts the phonons in its relaxation. A barrier on the curves is the least classical energy at which the two states meet, with the carrier at its band's edge. Tunnelling or a crossing off the line can make a real activation energy far lower, and a repulsive centre's field adds to it. Marcus's is (released − λ)²/4λ, for the mean relaxation energy λ, where the two are within twofold. A capture is inverted if it releases more than the final charge's relaxation energy. Light's energies are vertical ones, between the level and that band's edge. They're given where they lie in the gap and both charges keep the carrier on the defect, and don't show that it glows. A width is at half height, for a Gaussian. It takes one vibration along the line for all those in the cell, and so is narrower than they would give wherever soft and stiff ones both take part. A cross-section is for direct capture by many phonons alone, into one final structure, and is the coefficient over √(3kT/m), with the density-of-states mass. It leaves out capture through excited or hydrogen-like states, other vibrations, Auger capture and light, so a real one can be far larger. The carrier is taken to be in its band, though many oxides trap holes by themselves. A host's atom between the sites, with an empty site beside it, has sometimes just swung aside by about 1 Å, with its bonds whole. A small v is a vacancy.", "notes_with_values_in_HSE06_unless_they_name_another_method": ["Some of these results are doubtful; see the notes after them."], "band_gap_eV": {"HSE06": 1.82, "DD-r²SCAN": 1.88, "HISS": 2.15, "r²SCAN": 1.38}, "level_above_valence_band_eV": {"HSE06": 0.75, "DD-r²SCAN": 0.8, "HISS": 0.78, "r²SCAN": 0.62}, "distance_between_the_minima_u½Å": {"HSE06": 2.24, "DD-r²SCAN": 2.34, "HISS": 2.12, "r²SCAN": 2.55}, "longest_move_of_an_atom_Å": {"HSE06": 0.29, "DD-r²SCAN": 0.3, "HISS": 0.27, "r²SCAN": 0.33}, "states": [{"charge": 1, "net_spin_μB": 0, "structure_in_HSE06": "One Ti lies 0.90 Å from a 4-fold site of B, with 7 As at 2.33 to 3.21 Å and 3 B at 2.72 Å.", "relaxation_energy_eV": {"HSE06": 0.18, "DD-r²SCAN": 0.2, "HISS": 0.18, "r²SCAN": 0.21}, "phonon_energy_meV": {"HSE06": 19, "DD-r²SCAN": 19, "HISS": 18, "r²SCAN": 18}, "Huang_Rhys_factor": {"HSE06": 10.0, "DD-r²SCAN": 11.0, "HISS": 9.6, "r²SCAN": 11.0}}, {"charge": 0, "net_spin_μB": 1, "structure_in_HSE06": "One Ti lies between the sites, with 7 As at 2.34 to 3.04 Å and 3 B at 2.55 to 2.59 Å. A 4-fold site of B is empty, 1.19 Å from the Ti.", "relaxation_energy_eV": {"HSE06": 0.13, "DD-r²SCAN": 0.13, "HISS": 0.08, "r²SCAN": 0.14}, "phonon_energy_meV": {"HSE06": 16, "DD-r²SCAN": 15, "HISS": 15, "r²SCAN": 14}, "Huang_Rhys_factor": {"HSE06": 8.0, "DD-r²SCAN": 8.4, "HISS": 5.1, "r²SCAN": 9.9}}], "electron_capture": {"reaction": "Ti_B(+1) + e⁻ → Ti_B(0)", "centre": "attractive", "energy_released_eV": {"HSE06": 1.07, "DD-r²SCAN": 1.08, "HISS": 1.37, "r²SCAN": 0.75}, "barrier_on_the_curves_eV": {"HSE06": "not found, as the level stops moving", "DD-r²SCAN": "not found, as the level stops moving", "HISS": "not found, as the level stops moving", "r²SCAN": "not found, as the level stops moving"}, "Marcus's_barrier_eV": {"HSE06": 1.34, "DD-r²SCAN": 1.28, "r²SCAN": 0.48}, "emitted_light_eV": {"HSE06": 0.94, "DD-r²SCAN": 0.95, "HISS": 1.29, "r²SCAN": 0.61}, "its_width_at_0_K_eV": {"HSE06": 0.08, "DD-r²SCAN": 0.07, "r²SCAN": 0.08}, "absorbed_light_that_frees_the_carrier_eV": {"HSE06": 1.26, "DD-r²SCAN": 1.28, "HISS": 1.55, "r²SCAN": 0.96}, "no_cross_section": "The curves give none."}, "hole_capture": {"reaction": "Ti_B(0) + h⁺ → Ti_B(+1)", "centre": "neutral", "energy_released_eV": {"HSE06": 0.75, "DD-r²SCAN": 0.8, "HISS": 0.78, "r²SCAN": 0.62}, "barrier_rests_on_an_extended_curve_in": "HSE06, DD-r²SCAN, HISS and r²SCAN", "barrier_on_the_curves_eV": {"HSE06": "0.5 to 1.2, by where the extension begins", "DD-r²SCAN": "0.5 to over 2.5, by where the extension begins", "HISS": "0.6 to over 2.5, by where the extension begins", "r²SCAN": "0.2 to 0.8, by where the extension begins"}, "Marcus's_barrier_eV": {"HSE06": 0.57, "DD-r²SCAN": 0.61, "r²SCAN": 0.29}, "emitted_light_eV": {"HSE06": 0.57, "DD-r²SCAN": 0.6, "HISS": 0.6, "r²SCAN": 0.41}, "its_width_at_0_K_eV": {"HSE06": 0.13, "DD-r²SCAN": 0.14, "HISS": 0.14, "r²SCAN": 0.13}, "absorbed_light_that_frees_the_carrier_eV": {"HSE06": 0.88, "DD-r²SCAN": 0.93, "HISS": 0.86, "r²SCAN": 0.76}, "no_cross_section": "The curves give none."}, "agreement_between_methods": {"the_level_lies": {"in the gap's lower half": "HSE06, DD-r²SCAN, HISS and r²SCAN"}, "the_electron's_capture_is": {"inverted": "HSE06, DD-r²SCAN, HISS and r²SCAN"}, "the_hole's_capture_is": {"inverted": "HSE06, DD-r²SCAN, HISS and r²SCAN"}, "range_of_λ_among_the_hybrids_as_percent_of_its_mean": 25}, "atoms_in_HSE06": {"orbital_that_takes_the_carrier": "By Löwdin's projections at x = 0.5 and one k-point, which can make like atoms differ, it has 74% on Ti1 (mostly d), and 2% on the half of the atoms that is furthest from the defect.", "bonds_and_near_distances_that_change_most_Å_from_+1_to_0": ["As4–Ti1 2.779 → 3.040", "As6–Ti1 3.206 → 2.955", "As5–Ti1 3.206 → 3.007", "As7–Ti1 3.206 → 3.008", "B1–Ti1 2.717 → 2.546", "B2–Ti1 2.717 → 2.546"], "columns": "atom | place at x = 0, in Å from the defect's middle | move to x = 1, in Å | moments at x = 0 and 1, in μB | Bader charges likewise", "nearest_atoms": ["Ti1 | 0.00 0.00 0.00 | 0.20 0.14 -0.14 | 0.00 0.77 | 1.44 1.36", "As1 | -2.02 0.81 -0.81 | 0.06 -0.04 0.04 | 0.00 0.04 | -0.52 -0.44", "As2 | 0.81 -2.02 -0.81 | -0.03 0.00 -0.02 | 0.00 0.02 | -0.52 -0.50", "As3 | 0.81 0.81 2.02 | -0.03 0.02 0.00 | 0.00 0.02 | -0.52 -0.50", "B1 | 1.88 -0.56 -1.88 | 0.01 -0.04 -0.02 | 0.00 0.01 | 0.04 0.02", "B2 | 1.88 1.88 0.56 | 0.01 0.02 0.04 | 0.00 0.01 | 0.04 0.01", "As4 | -1.60 -1.60 1.60 | 0.02 0.01 -0.01 | 0.00 -0.01 | -0.30 -0.21", "As5 | 0.65 0.65 -3.07 | 0.00 0.00 0.00 | 0.00 0.01 | -0.24 -0.26", "As6 | 3.07 0.65 -0.65 | 0.00 -0.01 0.01 | 0.00 0.01 | -0.24 -0.28", "As7 | 0.65 3.07 -0.65 | 0.00 0.00 0.00 | 0.00 0.01 | -0.24 -0.26"]}, "curves_in_HSE06": {"columns": "x | Q in u½Å | the cell's energy in eV above its own minimum, of Ti_B(+1) | of Ti_B(0). Brackets mark a point that the curve leaves out, as one charge's electrons are changing their state there or before it, and a dash one that wasn't obtained.", "points": ["-2.79 | -6.25 | 2.706 | –", "-2.24 | -5.02 | 1.479 | –", "-1.59 | -3.56 | 0.647 | –", "-0.84 | -1.88 | 0.161 | (0.270)", "0.00 | 0.00 | 0.000 | 0.126", "0.25 | 0.56 | 0.013 | 0.076", "0.50 | 1.12 | 0.049 | 0.035", "0.75 | 1.68 | 0.107 | 0.009", "1.00 | 2.24 | 0.184 | 0.000", "1.99 | 4.46 | (0.644) | 0.173", "2.78 | 6.25 | (1.197) | 0.650", "3.60 | 8.08 | – | 1.433", "4.48 | 10.06 | – | 2.943"]}, "host_crystal": {"primitive_cell_Å": ["2.3922 -2.3922 0.0000", "-2.3922 0.0000 -2.3922", "2.3922 2.3922 0.0000"], "supercell_matrix": [[-3, 0, 3], [-3, 0, -3], [-3, -6, -3]], "nearest_image_Å": 14.4, "means_over_directions_in_r²SCAN": {"optical_permittivity": 9.33, "static_permittivity": 9.39, "mean_longitudinal_optical_phonon_meV": 87}, "masses_of_one_band_and_valley_in_HSE06": {"electron": {"density_of_states": 0.35, "harmonic_mean": 0.28}, "hole": {"density_of_states": 0.47, "harmonic_mean": 0.22}}}, "notes_on_the_results": {"notes_with_values_in_HSE06_unless_they_name_another_method": ["This Ti_B(0) lies 0.26 eV above the lowest that was found at that charge, and so is metastable. The level between the two charges' lowest states is at 0.50 eV from the valence band's edge.", "In Ti_B(0), Ti has left its site.", "In HSE06, DD-r²SCAN, HISS and r²SCAN the level stops moving along the line before it reaches the conduction band. An excited state, which an extended curve may follow, or other motions could still take it there, so this doesn't show that electrons are captured slowly.", "In HSE06, DD-r²SCAN, HISS and r²SCAN the range of the hole's barrier includes an extension from a point at which two orbitals seem to mix, which tends to be too high.", "In HISS the curves leave out one or more points at or between the minima, from where the energy or slope breaks from their trend, so barriers beyond that are less sure."]}, "run_times": ["HSE06 relaxation and search for lower electronic states in our DFT code, 4 runs (216 atoms): 34 to 66 s each on one H100.", "HSE06 in our DFT code: both charges' relaxations, the points of both curves, and the searches for lower electronic states (216 atoms): 384 s on one H100.", "HSE06 relaxation of the perfect supercell, and band edges in the primitive cell, in our DFT code (216 atoms): 12 s on one H100.", "HSE06 electron–phonon couplings with the band edges in our DFT code (216 atoms): 169 s on one H100.", "DD-r²SCAN in our DFT code: both charges' relaxations, the points of both curves, and the searches for lower electronic states (216 atoms): 485 s on one H100.", "DD-r²SCAN relaxation of the perfect supercell, and band edges in the primitive cell, in our DFT code (216 atoms): 22 s on one H200.", "HISS in our DFT code: both charges' relaxations, the points of both curves, and the searches for lower electronic states (216 atoms): 446 s on one H100.", "HISS relaxation of the perfect supercell, and band edges in the primitive cell, in our DFT code (216 atoms): 23 s on one H100.", "r²SCAN in our DFT code: both charges' relaxations, the points of both curves, and the searches for lower electronic states (216 atoms): 1,882 s on 32 vCPUs (AMD EPYC 9755).", "r²SCAN relaxation of the perfect supercell, and band edges in the primitive cell, in our DFT code (216 atoms): 34 s on 32 vCPUs (AMD EPYC)."]}